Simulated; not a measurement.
{"material": "amorphous Hf₅₈La₂₃Ta₁₉ oxide", "nominal_atomic_percent": {"Hf": 19.46, "La": 7.72, "O": 66.44, "Ta": 6.38}, "how_its_cells_were_made": "The learned potential PET-MAD-S 1.6 cooled 6 melts of about 99 atoms (starting temperature 4300 to 4500 K) at 95 to 99 K/ps, with its pressure corrected to DFT's, to 45% of their starting temperature, and then to 300 K in a few ps. VASP, in r²SCAN+rVV10 without spin, then relaxed each glass's atoms and volume at 0 K. Springs kept the hot anions from pairing. So fast a quench leaves more disorder than a real glass has, and the composition may really crystallise or unmix.", "cells": 6, "density": {"method": "The volume that VASP's r²SCAN+rVV10 gave after the learned potential's quench.", "known_error": "It was 4% from the measured density (root mean square) in 45 oxide glasses and dense films.", "g_per_cm3": 8.44}, "thermal_conductivity": {"method": "Calculated by the harmonic theory of Allen and Feldman, in r²SCAN+rVV10 without spin, by our plane-wave PAW DFT code. That relaxed each cell's atoms again at its volume, to 0.003 eV/Å, and found its force constants by perturbation theory, at 500 eV and Γ. They were interpolated to 4×4×4 wavevectors, with the long-ranged forces of the Born charges. A mode's diffusivity sums its couplings to the others by the heat flux, and we gave that sum's delta function a Gaussian's standard deviation of 1 to 1.1 meV, which is four spacings of the lower half of the modes. The modes have Bose–Einstein statistics, and the structure is frozen at every temperature. Anharmonicity, the long free paths of sound waves, any electrons' heat and a film's interfaces are left out.", "known_error": "It usually reads low, and it failed its check on films. For about 55 bulk oxide glasses at room temperature, it gave a median 0.8 of the measured value, and 0.65 to 1.1 for eight in ten. About a quarter of those were measured as diffusivities, which we multiplied by our own heat capacities. For 19 oxide and nitride films the median was 0.8 too, but that range was 0.5 to 1.6, and it predicted the changes between one laboratory's films no better than assuming none. In–Zn and In–Ga–Zn oxides read 0.45 to 0.75, and no oxide of Hf or Zr could be checked. Other temperatures are nearly unchecked, and the cold values can be much lower still, as Si₃N₄'s was at 100 K.", "numerical_tests": "In tests on three to fourteen oxide cells each, other k-points, a higher cutoff or HSE06 moved the value at 300 K by under 2%. Twice the atoms moved Al₂O₃'s by 2%, and SiO₂'s by −1 ± 8%. VASP's force constants, with our own sum, agreed within 3% in two cells.", "cautions": ["Some of these results are doubtful; see the notes after them."], "at_300_k_w_per_m_k": 0.769, "its_standard_error_over_the_cells": 0.02, "by_cell_at_300_k_w_per_m_k": {"1": 0.773, "2": 0.713, "3": 0.743, "4": 0.795, "5": 0.822, "6": 0.767}, "thermal_diffusivity_at_300_k_mm2_per_s": 0.321, "by_temperature_w_per_m_k": {"100 K": 0.392, "150 K": 0.532, "200 K": 0.638, "250 K": 0.714, "300 K": 0.769, "400 K": 0.837, "500 K": 0.875, "600 K": 0.898}, "notes_on_the_results": {"cautions": ["In cells 1 and 5, some interpolated modes away from Γ are imaginary, and are left out."]}}, "minimum_thermal_conductivity": {"method": "Cahill and Pohl's formula, for comparison, with the speeds of sound from Voigt's averages of VASP's r²SCAN+rVV10 elastic constants. For those a learned potential proposed how the ions follow a strain.", "known_error": "For about 75 oxides and nitrides, the value at 300 K was a median 1.0 times the measured one, and 0.7 to 1.6 for eight in ten. Such cells' Young's moduli average about a fifth under the measured ones, so the speeds are probably a tenth low.", "longitudinal_and_transverse_speeds_km_per_s": [4.37, 2.27], "at_300_k_w_per_m_k": 0.81, "at_high_temperature_w_per_m_k": 0.88}, "thermodynamics": {"method": "Our harmonic sums over the same r²SCAN+rVV10 modes of our DFT code, at constant volume.", "known_error": "They weren't checked against measurements. They leave out anharmonicity, expansion, the glass transition and the configurational entropy.", "heat_capacity_j_per_g_k": {"100 K": 0.126, "150 K": 0.183, "200 K": 0.227, "250 K": 0.26, "300 K": 0.284, "400 K": 0.314, "500 K": 0.331, "600 K": 0.342}, "vibrational_entropy_at_300_k_j_per_k_and_mole_of_atoms": 21.5, "zero_point_energy_mev_per_atom": 65.1}, "vibrations": {"method": "Our sums over the same harmonic r²SCAN+rVV10 modes and Allen–Feldman diffusivities of our DFT code, with the cells pooled. A participation ratio is 1 where all atoms share a mode's energy equally.", "known_error": "They weren't checked against measurements. In four cells of various glasses, VASP's wavenumbers agreed within about 5 cm⁻¹ (root mean square). So small a cell describes the lowest band poorly, and overstates a localised mode's participation ratio.", "columns": ["per cent of the modes", "their mean diffusivity in mm²/s", "per cent of the conductivity at 300 K", "their mean participation ratio at Γ", "per cent of the infrared intensity at Γ, by the Born charges of every cell"], "by_wavenumber_per_cm": {"0 to 50": [2.6, 0.672, 7.1, 0.17, 0.2], "50 to 100": [9.4, 0.435, 16.4, 0.24, 1.1], "100 to 150": [10.6, 0.366, 15.3, 0.28, 2.3], "150 to 200": [9.4, 0.299, 10.8, 0.34, 4.0], "200 to 250": [8.1, 0.231, 6.9, 0.35, 5.7], "250 to 300": [6.8, 0.258, 6.1, 0.34, 12.5], "300 to 350": [7.0, 0.288, 6.7, 0.32, 15.2], "350 to 400": [7.0, 0.31, 6.7, 0.33, 14.6], "400 to 450": [6.8, 0.299, 5.9, 0.33, 9.1], "450 to 500": [6.1, 0.296, 4.8, 0.29, 8.8], "500 to 550": [5.7, 0.291, 4.1, 0.28, 6.7], "550 to 600": [5.4, 0.282, 3.4, 0.27, 6.5], "600 to 650": [4.1, 0.278, 2.3, 0.24, 5.0], "650 to 700": [3.2, 0.271, 1.6, 0.22, 3.0], "700 to 750": [2.8, 0.253, 1.2, 0.22, 2.2], "750 to 800": [2.4, 0.184, 0.6, 0.15, 1.6], "800 to 850": [1.7, 0.069, 0.2, 0.08, 0.8], "850 to 900": [0.6, 0.025, 0.0, 0.04, 0.4], "900 to 950": [0.2, 0.014, 0.0, 0.02, 0.2]}}, "dielectric_response": {"method": "Perturbation theory in r²SCAN+rVV10 by our DFT code, on a shifted 2×2×2 mesh, with the ions' part from the harmonic modes at Γ. One soft mode can dominate that part in a cell, so these are medians over every cell.", "known_error": "These weren't themselves checked against measurements. In 356 oxide cells both constants were a median 2% above those of a method in VASP, whose static constant erred by about 25% against measured oxides. That one was 1.6 to 1.8 times too high for five of nine films with much La or Zr, and only 0.4 to 0.6 of the four highest measured constants, those of Nb₂O₅, SrTa₂O₆, LaLuO₃ and a bismuth borate.", "electronic_dielectric_constant": 4.33, "static_dielectric_constant": 21.6, "mean_born_charges_e": {"Hf": 4.94, "La": 4.33, "O": -2.49, "Ta": 5.7}}, "run_times": ["r²SCAN+rVV10 relaxation, perturbation theory with a field and Allen–Feldman sums in our DFT code, 6 runs (98 to 101 atoms): 768 to 869 s each on 16 vCPUs (AMD EPYC)."]}